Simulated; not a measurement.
{"series": "Core levels of the products of the adsorption of InCl3 on the metals, nitrides and oxides that meet in selective deposition", "what_changes": "the surface", "about": "These values are gathered from the members' own records, and the series may have further members that aren't given here. A pair of members is compared in the methods that have both. The methods disagree on it if two put it in opposite orders, each by more than any stated margin, and it's otherwise too close to tell if one is within that margin. Signs are counted likewise. A percentage is null where the mean size is within the margin. Agreement between methods doesn't show that they're right.", "quantities": [{"quantity": "In 3d5/2 binding energy from the Fermi level, in eV", "methods_and_checks": ["Plane-wave PAW DFT in VASP 6.6.1, as the difference of total energies with and without a core hole, corrected on a surface for the hole's periodic images. Each functional takes the same structure, which r²SCAN+rVV10 in our DFT code relaxed, mostly from a learned potential's proposal. Each element's binding energies are tied to one measured line, so the functionals' agreement on their size shows little, and it's their changes between members that test them. The runs have a frozen core, and on our test molecules r²SCAN's 2p shifts of Al, Si, P and S were on average 6 to 7% larger than all-electron PySCF's, by up to 0.6 eV, and some metals' were off by as large a share or more. A small shift whose initial- and final-state parts nearly cancel can be off by a larger one. A member with unlike atoms of an element gives the sort that its note names. Unless the quantity names an element, that atom can be of another element from one member to the next, as the one that binds comes first. Outside metals each face has its own zero, its vacuum level, so a change of binding energy between faces includes that of their potentials, and spectra wouldn't show it as it stands. Members can differ in their site and coverage, and their own records have the known errors."], "members": [{"member": "bare Cu(111)", "note": "3d5/2 of In in ClIn, bonded to Cl, and to 3 Cu of the surface; its sort is unchecked against measurements", "r²SCAN": 444.31, "RPBE": 444.32, "PBEsol": 444.3}, {"member": "bare Co(0001)", "note": "3d5/2 of In, bonded to 3 Co of the surface; its sort is unchecked against measurements", "r²SCAN": 443.89, "RPBE": 443.9, "PBEsol": 443.89}, {"member": "bare Ru(0001)", "note": "3d5/2 of In in ClIn, bonded to Cl, and to 3 Ru of the surface; its sort is unchecked against measurements", "r²SCAN": 443.91, "RPBE": 443.95, "PBEsol": 443.95}, {"member": "Ru(0001), with a quarter layer of O in hcp hollows (2×2)", "note": "3d5/2 of In, bonded to 3 Ru of the surface; its sort is unchecked against measurements", "r²SCAN": 443.95, "RPBE": 443.94, "PBEsol": 443.92}, {"member": "bare Mo(110)", "note": "3d5/2 of In, bonded to 4 Mo of the surface; its sort is unchecked against measurements", "r²SCAN": 443.2, "RPBE": 443.31, "PBEsol": 443.34}, {"member": "bare W(110)", "note": "3d5/2 of In, bonded to 4 W of the surface; its sort is unchecked against measurements", "r²SCAN": 443.12, "RPBE": 443.23, "PBEsol": 443.27}], "agreement": {"margin": 0.1, "all methods": {"on_each_member's_sign": {"agree": 6, "disagree": 0}, "on_each_pair's_order": {"agree": 11, "disagree": 0, "too_close_to_tell": 4}}, "RPBE against r²SCAN": {"on_each_member's_sign": {"agree": 6, "disagree": 0}, "on_each_pair's_order": {"agree": 11, "disagree": 0, "too_close_to_tell": 4}, "mean_difference": 0.045, "mean_absolute_difference_as_percent_of_the_mean_size": 0.0, "mean_absolute_difference_in_changes_between_members_as_percent_of_their_mean_size": 11.3}, "PBEsol against r²SCAN": {"on_each_member's_sign": {"agree": 6, "disagree": 0}, "on_each_pair's_order": {"agree": 11, "disagree": 0, "too_close_to_tell": 4}, "mean_difference": 0.0483, "mean_absolute_difference_as_percent_of_the_mean_size": 0.0, "mean_absolute_difference_in_changes_between_members_as_percent_of_their_mean_size": 16.9}}}, {"quantity": "shift from free InCl3's In bonded to 3 Cl, in eV", "methods_and_checks": ["Plane-wave PAW DFT in VASP 6.6.1, as the difference of total energies with and without a core hole, corrected on a surface for the hole's periodic images. Each functional takes the same structure, which r²SCAN+rVV10 in our DFT code relaxed, mostly from a learned potential's proposal. Each element's binding energies are tied to one measured line, so the functionals' agreement on their size shows little, and it's their changes between members that test them. The runs have a frozen core, and on our test molecules r²SCAN's 2p shifts of Al, Si, P and S were on average 6 to 7% larger than all-electron PySCF's, by up to 0.6 eV, and some metals' were off by as large a share or more. A small shift whose initial- and final-state parts nearly cancel can be off by a larger one. A member with unlike atoms of an element gives the sort that its note names. Unless the quantity names an element, that atom can be of another element from one member to the next, as the one that binds comes first. Outside metals each face has its own zero, its vacuum level, so a change of binding energy between faces includes that of their potentials, and spectra wouldn't show it as it stands. Members can differ in their site and coverage, and their own records have the known errors."], "members": [{"member": "bare Cu(111)", "note": "3d5/2 of In in ClIn, bonded to Cl, and to 3 Cu of the surface; counted from free InCl3's In bonded to 3 Cl; its sort is unchecked against measurements", "r²SCAN": -4.14, "RPBE": -4.13, "PBEsol": -3.93}, {"member": "bare Co(0001)", "note": "3d5/2 of In, bonded to 3 Co of the surface; counted from free InCl3's In bonded to 3 Cl; its sort is unchecked against measurements", "r²SCAN": -4.39, "RPBE": -4.37, "PBEsol": -4.16}, {"member": "bare Ru(0001)", "note": "3d5/2 of In in ClIn, bonded to Cl, and to 3 Ru of the surface; counted from free InCl3's In bonded to 3 Cl; its sort is unchecked against measurements", "r²SCAN": -4.33, "RPBE": -4.24, "PBEsol": -4.03}, {"member": "Ru(0001), with a quarter layer of O in hcp hollows (2×2)", "note": "3d5/2 of In, bonded to 3 Ru of the surface; counted from free InCl3's In bonded to 3 Cl; its sort is unchecked against measurements", "r²SCAN": -4.14, "RPBE": -4.09, "PBEsol": -3.94}, {"member": "bare Mo(110)", "note": "3d5/2 of In, bonded to 4 Mo of the surface; counted from free InCl3's In bonded to 3 Cl; its sort is unchecked against measurements", "r²SCAN": -5.46, "RPBE": -5.3, "PBEsol": -5.08}, {"member": "bare W(110)", "note": "3d5/2 of In, bonded to 4 W of the surface; counted from free InCl3's In bonded to 3 Cl; its sort is unchecked against measurements", "r²SCAN": -5.26, "RPBE": -5.14, "PBEsol": -4.97}, {"member": "Si(100)-(2×1), with one H on each dimer atom", "note": "3d5/2 of In in Cl3In, bonded to 3 Cl, and to Si of the surface; counted from free InCl3's In bonded to 3 Cl; its sort is unchecked against measurements", "r²SCAN": -3.66, "HSE06": -3.69, "PBEsol": -3.67}], "agreement": {"margin": 0.1, "all methods": {"on_each_member's_sign": {"agree": 7, "disagree": 0}, "on_each_pair's_order": {"agree": 17, "disagree": 0, "too_close_to_tell": 4}}, "PBEsol against r²SCAN": {"on_each_member's_sign": {"agree": 7, "disagree": 0}, "on_each_pair's_order": {"agree": 17, "disagree": 0, "too_close_to_tell": 4}, "mean_difference": 0.229, "mean_absolute_difference_as_percent_of_the_mean_size": 5.2, "mean_absolute_difference_in_changes_between_members_as_percent_of_their_mean_size": 18.4}, "RPBE against r²SCAN": {"on_each_member's_sign": {"agree": 6, "disagree": 0}, "on_each_pair's_order": {"agree": 13, "disagree": 0, "too_close_to_tell": 2}, "mean_difference": 0.075, "mean_absolute_difference_as_percent_of_the_mean_size": 1.6, "mean_absolute_difference_in_changes_between_members_as_percent_of_their_mean_size": 10.9}}}, {"quantity": "Cl 2p3/2 binding energy from the Fermi level, in eV", "methods_and_checks": ["Plane-wave PAW DFT in VASP 6.6.1, as the difference of total energies with and without a core hole, corrected on a surface for the hole's periodic images. Each functional takes the same structure, which r²SCAN+rVV10 in our DFT code relaxed, mostly from a learned potential's proposal. Each element's binding energies are tied to one measured line, so the functionals' agreement on their size shows little, and it's their changes between members that test them. The runs have a frozen core, and on our test molecules r²SCAN's 2p shifts of Al, Si, P and S were on average 6 to 7% larger than all-electron PySCF's, by up to 0.6 eV, and some metals' were off by as large a share or more. A small shift whose initial- and final-state parts nearly cancel can be off by a larger one. A member with unlike atoms of an element gives the sort that its note names. Unless the quantity names an element, that atom can be of another element from one member to the next, as the one that binds comes first. Outside metals each face has its own zero, its vacuum level, so a change of binding energy between faces includes that of their potentials, and spectra wouldn't show it as it stands. Members can differ in their site and coverage, and their own records have the known errors."], "members": [{"member": "bare Cu(111)", "note": "2p3/2 of Cl, bonded to 3 Cu of the surface; its sort is unchecked against measurements", "r²SCAN": 198.26, "RPBE": 198.33, "PBEsol": 198.34}, {"member": "bare Co(0001)", "note": "2p3/2 of Cl, bonded to 3 Co of the surface; its sort is unchecked against measurements", "r²SCAN": 198.72, "RPBE": 198.77, "PBEsol": 198.79}, {"member": "bare Ru(0001)", "note": "2p3/2 of Cl, bonded to 3 Ru of the surface; its sort is unchecked against measurements", "r²SCAN": 198.84, "RPBE": 198.92, "PBEsol": 198.97}, {"member": "Ru(0001), with a quarter layer of O in hcp hollows (2×2)", "note": "2p3/2 of Cl, bonded to Ru of the surface; its sort is unchecked against measurements", "r²SCAN": 197.25, "RPBE": 197.37, "PBEsol": 197.42}, {"member": "bare Mo(110)", "note": "2p3/2 of Cl, bonded to 3 Mo of the surface; its sort is unchecked against measurements", "r²SCAN": 199.35, "RPBE": 199.38, "PBEsol": 199.42}, {"member": "bare W(110)", "note": "2p3/2 of Cl, bonded to 3 W of the surface; its sort is unchecked against measurements", "r²SCAN": 199.59, "RPBE": 199.63, "PBEsol": 199.66}], "agreement": {"margin": 0.1, "all methods": {"on_each_member's_sign": {"agree": 6, "disagree": 0}, "on_each_pair's_order": {"agree": 15, "disagree": 0}}, "RPBE against r²SCAN": {"on_each_member's_sign": {"agree": 6, "disagree": 0}, "on_each_pair's_order": {"agree": 15, "disagree": 0}, "mean_difference": 0.065, "mean_absolute_difference_as_percent_of_the_mean_size": 0.0, "mean_absolute_difference_in_changes_between_members_as_percent_of_their_mean_size": 3.9}, "PBEsol against r²SCAN": {"on_each_member's_sign": {"agree": 6, "disagree": 0}, "on_each_pair's_order": {"agree": 15, "disagree": 0}, "mean_difference": 0.0983, "mean_absolute_difference_as_percent_of_the_mean_size": 0.0, "mean_absolute_difference_in_changes_between_members_as_percent_of_their_mean_size": 4.6}}}, {"quantity": "shift from free InCl3's Cl bonded to In, in eV", "methods_and_checks": ["Plane-wave PAW DFT in VASP 6.6.1, as the difference of total energies with and without a core hole, corrected on a surface for the hole's periodic images. Each functional takes the same structure, which r²SCAN+rVV10 in our DFT code relaxed, mostly from a learned potential's proposal. Each element's binding energies are tied to one measured line, so the functionals' agreement on their size shows little, and it's their changes between members that test them. The runs have a frozen core, and on our test molecules r²SCAN's 2p shifts of Al, Si, P and S were on average 6 to 7% larger than all-electron PySCF's, by up to 0.6 eV, and some metals' were off by as large a share or more. A small shift whose initial- and final-state parts nearly cancel can be off by a larger one. A member with unlike atoms of an element gives the sort that its note names. Unless the quantity names an element, that atom can be of another element from one member to the next, as the one that binds comes first. Outside metals each face has its own zero, its vacuum level, so a change of binding energy between faces includes that of their potentials, and spectra wouldn't show it as it stands. Members can differ in their site and coverage, and their own records have the known errors."], "members": [{"member": "bare Cu(111)", "note": "2p3/2 of Cl, bonded to 3 Cu of the surface; counted from free InCl3's Cl bonded to In; its sort is unchecked against measurements", "r²SCAN": -2.82, "RPBE": -2.89, "PBEsol": -2.69}, {"member": "bare Co(0001)", "note": "2p3/2 of Cl, bonded to 3 Co of the surface; counted from free InCl3's Cl bonded to In; its sort is unchecked against measurements", "r²SCAN": -2.19, "RPBE": -2.29, "PBEsol": -2.07}, {"member": "bare Ru(0001)", "note": "2p3/2 of Cl, bonded to 3 Ru of the surface; counted from free InCl3's Cl bonded to In; its sort is unchecked against measurements", "r²SCAN": -2.04, "RPBE": -2.05, "PBEsol": -1.82}, {"member": "Ru(0001), with a quarter layer of O in hcp hollows (2×2)", "note": "2p3/2 of Cl, bonded to Ru of the surface; counted from free InCl3's Cl bonded to In; its sort is unchecked against measurements", "r²SCAN": -3.46, "RPBE": -3.44, "PBEsol": -3.24}, {"member": "bare Mo(110)", "note": "2p3/2 of Cl, bonded to 3 Mo of the surface; counted from free InCl3's Cl bonded to In; its sort is unchecked against measurements", "r²SCAN": -1.94, "RPBE": -2.01, "PBEsol": -1.8}, {"member": "bare W(110)", "note": "2p3/2 of Cl, bonded to 3 W of the surface; counted from free InCl3's Cl bonded to In; its sort is unchecked against measurements", "r²SCAN": -1.42, "RPBE": -1.52, "PBEsol": -1.38}, {"member": "Si(100)-(2×1), with one H on each dimer atom", "note": "2p3/2 of Cl in Cl3In, bonded to In, and to Si of the surface; counted from free InCl3's Cl bonded to In; its sort is unchecked against measurements", "r²SCAN": -1.51, "HSE06": -1.54, "PBEsol": -1.64}], "agreement": {"margin": 0.1, "all methods": {"on_each_member's_sign": {"agree": 7, "disagree": 0}, "on_each_pair's_order": {"agree": 19, "disagree": 0, "too_close_to_tell": 2}}, "PBEsol against r²SCAN": {"on_each_member's_sign": {"agree": 7, "disagree": 0}, "on_each_pair's_order": {"agree": 19, "disagree": 0, "too_close_to_tell": 2}, "mean_difference": 0.106, "mean_absolute_difference_as_percent_of_the_mean_size": 6.5, "mean_absolute_difference_in_changes_between_members_as_percent_of_their_mean_size": 15.9}, "RPBE against r²SCAN": {"on_each_member's_sign": {"agree": 6, "disagree": 0}, "on_each_pair's_order": {"agree": 14, "disagree": 0, "too_close_to_tell": 1}, "mean_difference": -0.055, "mean_absolute_difference_as_percent_of_the_mean_size": 2.7, "mean_absolute_difference_in_changes_between_members_as_percent_of_their_mean_size": 6.7}}}, {"quantity": "shift from the substrate's own line, of a surface atom that the species has changed, in eV", "methods_and_checks": ["Plane-wave PAW DFT in VASP 6.6.1, as the difference of total energies with and without a core hole, corrected on a surface for the hole's periodic images. Each functional takes the same structure, which r²SCAN+rVV10 in our DFT code relaxed, mostly from a learned potential's proposal. Each element's binding energies are tied to one measured line, so the functionals' agreement on their size shows little, and it's their changes between members that test them. The runs have a frozen core, and on our test molecules r²SCAN's 2p shifts of Al, Si, P and S were on average 6 to 7% larger than all-electron PySCF's, by up to 0.6 eV, and some metals' were off by as large a share or more. A small shift whose initial- and final-state parts nearly cancel can be off by a larger one. A member with unlike atoms of an element gives the sort that its note names. Unless the quantity names an element, that atom can be of another element from one member to the next, as the one that binds comes first. Outside metals each face has its own zero, its vacuum level, so a change of binding energy between faces includes that of their potentials, and spectra wouldn't show it as it stands. Members can differ in their site and coverage, and their own records have the known errors."], "members": [{"member": "bare Cu(111)", "note": "2p3/2 of surface Cu bonded to 9 Cu, and to Cl of the species; its sort is unchecked against measurements", "r²SCAN": -0.25, "RPBE": -0.25, "PBEsol": -0.24}, {"member": "bare Co(0001)", "note": "2p3/2 of surface Co bonded to 9 Co, and to Cl of the species; its own record has a doubt; its sort is unchecked against measurements", "r²SCAN": -0.13, "RPBE": -0.22, "PBEsol": -0.22}, {"member": "bare Ru(0001)", "note": "3d5/2 of surface Ru bonded to 9 Ru, and to Cl of the species; its sort is unchecked against measurements", "r²SCAN": -0.27, "RPBE": -0.25, "PBEsol": -0.23}, {"member": "Ru(0001), with a quarter layer of O in hcp hollows (2×2)", "note": "3d5/2 of surface Ru bonded to 9 Ru, and to Cl of the species; its sort is unchecked against measurements", "r²SCAN": -0.25, "RPBE": -0.22, "PBEsol": -0.2}, {"member": "bare Mo(110)", "note": "3d5/2 of surface Mo bonded to 10 Mo, and to Cl of the species; its sort is unchecked against measurements", "r²SCAN": -0.17, "RPBE": -0.19, "PBEsol": -0.18}, {"member": "bare W(110)", "note": "4f7/2 of surface W bonded to 10 W, and to Cl of the species; its sort is unchecked against measurements", "r²SCAN": -0.19, "RPBE": -0.18, "PBEsol": -0.16}, {"member": "Si(100)-(2×1), with one H on each dimer atom", "note": "2p3/2 of surface Si bonded to H and 2 Si, and to Cl of the species; its sort is unchecked against measurements", "r²SCAN": 1.32, "HSE06": 1.33, "PBEsol": 1.13}], "agreement": {"margin": 0.1, "all methods": {"on_each_member's_sign": {"agree": 7, "disagree": 0}, "on_each_pair's_order": {"agree": 6, "disagree": 0, "too_close_to_tell": 15}}, "PBEsol against r²SCAN": {"on_each_member's_sign": {"agree": 7, "disagree": 0}, "on_each_pair's_order": {"agree": 6, "disagree": 0, "too_close_to_tell": 15}, "mean_difference": -0.0229, "mean_absolute_difference_as_percent_of_the_mean_size": 16.3, "mean_absolute_difference_in_changes_between_members_as_percent_of_their_mean_size": 20.0}, "RPBE against r²SCAN": {"on_each_member's_sign": {"agree": 6, "disagree": 0}, "on_each_pair's_order": {"agree": 0, "disagree": 0, "too_close_to_tell": 15}, "mean_difference": -0.00833, "mean_absolute_difference_as_percent_of_the_mean_size": 13.5, "mean_absolute_difference_in_changes_between_members_as_percent_of_their_mean_size": null}}}]}